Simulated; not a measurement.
{"formula": "W3O8", "space_group": "Pbam", "property": "magnetic moments under pressure", "method": {"name": "r²SCAN+U (U = 3 eV on W), from cells of slightly less and more volume with the shape and atoms relaxed, at 0 K", "program": "dft", "known_error": "In our tests of r²SCAN on three strongly magnetic metals, the net moment's fall with pressure was within 12% of the measured one in two of them, but three times too small in YFe₂, and in 29 crystals whose d ln m/d ln V was 1 or more, another meta-GGA found no magnetic order in half, and typically differed by a factor of two in the rest."}, "notes": ["The values leave out spin–orbit coupling.", "The remaining notes are on the crystal's structure and ground state.", "A real form can lie above another if it is made at high pressure or temperature. DFT can also misrank two forms, as r²SCAN puts rutile above anatase, and hcp Co above bcc.", "The magnetic orders were compared without spin–orbit coupling, which is strong on W, and can change which is lowest.", "r²SCAN+U can choose the wrong magnetic order, or give one to a crystal that really has none.", "A U can give moments to a compound with one d electron that really has none, as it does the metal SrVO₃, and VO₂, whose ions really pair."], "caution": "The crystal's structure or ground state is in some doubt; see the notes after the results.", "structure": {"cell": {"a": 10.375, "b": 14.235, "c": 3.787}, "sites": [["W", "4g", 0.0299, 0.112, 0], ["W", "4g", 0.1264, 0.6688, 0], ["W", "4g", 0.212, 0.4149, 0], ["O", "4g", 0.0659, 0.3453, 0], ["O", "4g", 0.1134, 0.9883, 0], ["O", "4g", 0.1377, 0.5292, 0], ["O", "4g", 0.1322, 0.8151, 0], ["O", "4g", 0.183, 0.1716, 0], ["O", "4h", 0.0236, 0.1134, 0.5], ["O", "4h", 0.1248, 0.6707, 0.5], ["O", "4h", 0.227, 0.4089, 0.5]], "relaxed_in": "r²SCAN+U (U = 3 eV on W)", "starting_structure": "a calculated one from the Materials Project"}, "values": {"log_moment_slope_with_log_volume": 1.34, "hydrostatic_bulk_modulus_GPa": 183}, "ground_state": {"method": "r²SCAN+U", "program": "dft", "energy_above_hull_meV_per_atom": 25, "magnetic_order": "antiferromagnetic"}, "notes_on_the_results": {"notes": ["With 2% less and more volume (steps of 0.02 in ln V), and the shape and atoms relaxed, in the same magnetic order, the pressure changes by +3.87 and −3.46 GPa, which is a bulk modulus of 183 GPa. Each 1% of volume changes a by 0.27%, b by 0.53% and c by 0.20%.", "The integral of the spin density's size, which is 0.22 μB per atom, changes by −2.93% when squeezed and by +2.44% when stretched, so d ln m/d ln V is 1.34.", "The remaining notes are on the crystal's structure and ground state.", "Another structure of this formula, one from the Materials Project in space group Cmmm, lies 11 meV per atom below the crystal.", "The crystal comes out as a metal with its U, which suits insulators: a U favours moments, and an order of charges or orbitals that would open a gap can be missed.", "A U works against bonds between atoms of Mo or W, and favours moments in their place: in our tests with r²SCAN, it removed the pairs of MoO₂'s measured structure, and took the real La₂Mo₂O₇ from 9 to 67 meV per atom above the hull. Here such atoms have moments and lie near enough to bond, so those moments, the structure and any gap may be false, and the crystal may seem more stable than it is."]}, "run_times": {"this_property": ["r²SCAN+U relaxation in a fixed cell, 6 runs (44 atoms, 168 k-points, spin-polarised): from 3.9 min (4 steps) to 7.5 min (6 steps) on 16 vCPUs (AMD EPYC), summing to 33 min."]}}